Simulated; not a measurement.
{"formula": "Ca3ScRhO6", "space_group": "R-3c", "property": "band gap", "method": {"name": "HSE06, without phonons or spin–orbit coupling, but for the values that name the coupling", "program": "dft"}, "notes": ["If this gap lies between the filled and the empty d levels of Rh, excitations within that shell can absorb light far below it.", "HSE06's band edges were sought on its k-mesh, at points where the ground state's bands lie at or near their edges, and where its own levels pointed to a narrower gap. So a place that symmetry doesn't fix is usually taken from those bands, and is only rough.", "Coordinates of k are in the reciprocal axes of the conventional cell."], "structure": {"cell": {"a": 9.237, "c": 10.813}, "sites": [["Ca", "18e", 0.3682, 0, 0.25], ["Sc", "6a", 0, 0, 0.25], ["Rh", "6b", 0, 0, 0], ["O", "36f", 0.0227, 0.1821, 0.382]], "relaxed_in": "r²SCAN", "starting_structure": "a guess, made by putting other elements into another crystal's structure, and relaxing or resizing it with learned potentials"}, "values": {"band_gap_eV": 4.26, "gap_type": "indirect, but nearly direct", "valence_top_at": "Γ", "conduction_bottom_at": "near k = (0.46, 0, 0.24)", "least_direct_gap_eV": 4.28, "least_direct_gap_at": "Γ", "band_gap_with_spin_orbit_eV": 4.25}, "ground_state": {"method": "r²SCAN", "program": "dft", "energy_above_hull_meV_per_atom": 0, "band_gap_eV": 2.8, "magnetic_order": "none"}, "notes_on_the_results": {"notes": ["The gap with spin–orbit coupling is HSE06's, less the 0.01 eV that the coupling takes from the gap in r²SCAN on this structure."], "on_the_method": {"known_error": "In our tests on 13 compounds of Ru, Rh or Os without moments, to which it gave under 2.3 eV, HSE06's gap was always wider than the measured one, by 0.35 eV on average."}}, "run_times": {"this_property": ["HSE06 single point with band energies (22 atoms, 54 k-points, bands at 4 k-points): 40 s on 16 vCPUs (AMD EPYC).", "r²SCAN+SOC single point with band energies (22 atoms, 54 k-points, with a search for the band edges over many further k-points): 15 s on 16 vCPUs (AMD EPYC).", "Together these used 15 vCPU-minutes.", "Of these, the runs added for a study of the band edges with spin–orbit coupling (methods run: r²SCAN+SOC) used 4.0 vCPU-minutes.", "A calculation may also rest on runs that weren't added for it."]}}